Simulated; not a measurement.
{"series": "Responses to fields and strains: Al0.67Sc0.33N with 8 La on cation sites, in a cell of 48 formula units, as a film", "what_changes": "the strain", "about": "These values are gathered from the members' own records, and the series may have further members that aren't given here. A pair of members is compared in the methods that have both. The methods disagree on it if two put it in opposite orders, each by more than any stated margin, and it's otherwise too close to tell if one is within that margin. Signs are counted likewise. A percentage is null where the mean size is within the margin. Agreement between methods doesn't show that they're right.", "quantities": [{"quantity": "the wurtzite phase's static permittivity along c", "methods_and_checks": ["DFT, for one domain at 0 K, from structures that the learned potential PET-MAD proposed. Each functional has its own relaxations. Against measurements, the static permittivity of stress-free cells in r²SCAN+rVV10 had errors of −35 to +15% (9 values) in AlN and its alloys."], "members": [{"member": "-3%", "r²SCAN+rVV10": 16.1, "r²SCAN": 16.74, "PBEsol": 17.04, "LDA": 16.58}, {"member": "-2%", "r²SCAN+rVV10": 16.08, "r²SCAN": 16.12, "PBEsol": 17.5, "LDA": 16.81}, {"member": "-1%", "r²SCAN+rVV10": 16.35, "r²SCAN": 16.43, "PBEsol": 17.36, "LDA": 17.09}, {"member": "0%", "r²SCAN+rVV10": 16.73, "r²SCAN": 16.84, "PBEsol": 17.82, "LDA": 17.5}, {"member": "1%", "r²SCAN+rVV10": 17.2, "r²SCAN": 17.33, "PBEsol": 18.4, "LDA": 18.04}, {"member": "2%", "r²SCAN+rVV10": 17.77, "r²SCAN": 17.91, "PBEsol": 19.12, "LDA": 18.73}, {"member": "3%", "r²SCAN+rVV10": 18.43, "r²SCAN": 18.55, "PBEsol": 19.99, "LDA": 19.59}], "agreement": {"margin": 0.05, "all methods": {"on_each_member's_sign": {"agree": 7, "disagree": 0}, "on_each_pair's_order": {"agree": 18, "disagree": 3}}, "r²SCAN against r²SCAN+rVV10": {"on_each_member's_sign": {"agree": 7, "disagree": 0}, "on_each_pair's_order": {"agree": 19, "disagree": 1, "too_close_to_tell": 1}, "mean_difference": 0.18, "mean_absolute_difference_as_percent_of_the_mean_size": 1.1, "mean_absolute_difference_in_changes_between_members_as_percent_of_their_mean_size": 17.3}, "PBEsol against r²SCAN+rVV10": {"on_each_member's_sign": {"agree": 7, "disagree": 0}, "on_each_pair's_order": {"agree": 19, "disagree": 1, "too_close_to_tell": 1}, "mean_difference": 1.22, "mean_absolute_difference_as_percent_of_the_mean_size": 7.2, "mean_absolute_difference_in_changes_between_members_as_percent_of_their_mean_size": 26.2}, "LDA against r²SCAN+rVV10": {"on_each_member's_sign": {"agree": 7, "disagree": 0}, "on_each_pair's_order": {"agree": 20, "disagree": 0, "too_close_to_tell": 1}, "mean_difference": 0.811, "mean_absolute_difference_as_percent_of_the_mean_size": 4.8, "mean_absolute_difference_in_changes_between_members_as_percent_of_their_mean_size": 23.1}}}, {"quantity": "the wurtzite phase's e33, in C/m²", "methods_and_checks": ["DFT, for one domain at 0 K, from structures that the learned potential PET-MAD proposed. Each functional has its own relaxations. Against measurements, the constants e of stress-free cells in r²SCAN+rVV10 had errors of −13 to +24% (14 values) in AlN and its alloys."], "members": [{"member": "-3%", "r²SCAN+rVV10": 1.64, "r²SCAN": 1.83, "PBEsol": 1.76, "LDA": 1.74}, {"member": "-2%", "r²SCAN+rVV10": 1.65, "r²SCAN": 1.56, "PBEsol": 2.13, "LDA": 1.9}, {"member": "-1%", "r²SCAN+rVV10": 1.89, "r²SCAN": 1.8, "PBEsol": 2.04, "LDA": 2.14}, {"member": "0%", "r²SCAN+rVV10": 2.09, "r²SCAN": 2.02, "PBEsol": 2.26, "LDA": 2.36}, {"member": "1%", "r²SCAN+rVV10": 2.28, "r²SCAN": 2.2, "PBEsol": 2.47, "LDA": 2.56}, {"member": "2%", "r²SCAN+rVV10": 2.46, "r²SCAN": 2.38, "PBEsol": 2.68, "LDA": 2.78}, {"member": "3%", "r²SCAN+rVV10": 2.64, "r²SCAN": 2.55, "PBEsol": 2.9, "LDA": 3.01}], "agreement": {"margin": 0.015, "all methods": {"on_each_member's_sign": {"agree": 7, "disagree": 0}, "on_each_pair's_order": {"agree": 18, "disagree": 3}}, "r²SCAN against r²SCAN+rVV10": {"on_each_member's_sign": {"agree": 7, "disagree": 0}, "on_each_pair's_order": {"agree": 19, "disagree": 1, "too_close_to_tell": 1}, "mean_difference": -0.0443, "mean_absolute_difference_as_percent_of_the_mean_size": 4.7, "mean_absolute_difference_in_changes_between_members_as_percent_of_their_mean_size": 17.8}, "PBEsol against r²SCAN+rVV10": {"on_each_member's_sign": {"agree": 7, "disagree": 0}, "on_each_pair's_order": {"agree": 19, "disagree": 1, "too_close_to_tell": 1}, "mean_difference": 0.227, "mean_absolute_difference_as_percent_of_the_mean_size": 10.9, "mean_absolute_difference_in_changes_between_members_as_percent_of_their_mean_size": 26.9}, "LDA against r²SCAN+rVV10": {"on_each_member's_sign": {"agree": 7, "disagree": 0}, "on_each_pair's_order": {"agree": 20, "disagree": 0, "too_close_to_tell": 1}, "mean_difference": 0.263, "mean_absolute_difference_as_percent_of_the_mean_size": 12.6, "mean_absolute_difference_in_changes_between_members_as_percent_of_their_mean_size": 19.6}}}, {"quantity": "the wurtzite phase's d33 with its plane clamped, in pm/V", "methods_and_checks": ["DFT, for one domain at 0 K, from structures that the learned potential PET-MAD proposed. Each functional has its own relaxations. Against measurements, the constants d of stress-free cells in r²SCAN+rVV10 had errors of −22 to +28% (9 values) in AlN and its alloys."], "members": [{"member": "-3%", "note": "Its own record lists a doubt. The wurtzite phase's softest strain has a modulus of 42 GPa in r²SCAN+rVV10, 26 GPa in r²SCAN, 37 GPa in PBEsol and 41 GPa in LDA, so the constants d that involve it are uncertain.", "r²SCAN+rVV10": 7.12, "r²SCAN": 8.44, "PBEsol": 8.2, "LDA": 7.52}, {"member": "-2%", "r²SCAN+rVV10": 7.46, "r²SCAN": 6.99, "PBEsol": 10.99, "LDA": 9.22}, {"member": "-1%", "r²SCAN+rVV10": 9.03, "r²SCAN": 8.57, "PBEsol": 10.74, "LDA": 10.93}, {"member": "0%", "r²SCAN+rVV10": 10.56, "r²SCAN": 10.11, "PBEsol": 12.61, "LDA": 12.69}, {"member": "1%", "r²SCAN+rVV10": 12.12, "r²SCAN": 11.63, "PBEsol": 14.57, "LDA": 14.61}, {"member": "2%", "r²SCAN+rVV10": 13.78, "r²SCAN": 13.24, "PBEsol": 16.81, "LDA": 16.87}, {"member": "3%", "r²SCAN+rVV10": 15.69, "r²SCAN": 15.04, "PBEsol": 19.58, "LDA": 19.74}], "agreement": {"margin": 0.05, "all methods": {"on_each_member's_sign": {"agree": 7, "disagree": 0}, "on_each_pair's_order": {"agree": 19, "disagree": 2}}, "r²SCAN against r²SCAN+rVV10": {"on_each_member's_sign": {"agree": 7, "disagree": 0}, "on_each_pair's_order": {"agree": 20, "disagree": 1}, "mean_difference": -0.249, "mean_absolute_difference_as_percent_of_the_mean_size": 5.8, "mean_absolute_difference_in_changes_between_members_as_percent_of_their_mean_size": 14.8}, "PBEsol against r²SCAN+rVV10": {"on_each_member's_sign": {"agree": 7, "disagree": 0}, "on_each_pair's_order": {"agree": 20, "disagree": 1}, "mean_difference": 2.53, "mean_absolute_difference_as_percent_of_the_mean_size": 23.4, "mean_absolute_difference_in_changes_between_members_as_percent_of_their_mean_size": 31.5}, "LDA against r²SCAN+rVV10": {"on_each_member's_sign": {"agree": 7, "disagree": 0}, "on_each_pair's_order": {"agree": 21, "disagree": 0}, "mean_difference": 2.26, "mean_absolute_difference_as_percent_of_the_mean_size": 20.9, "mean_absolute_difference_in_changes_between_members_as_percent_of_their_mean_size": 34.3}}}, {"quantity": "the wurtzite phase's thickness coupling kt², in %", "methods_and_checks": ["DFT, for one domain at 0 K, from structures that the learned potential PET-MAD proposed. Each functional has its own relaxations. Against measurements, the coupling of stress-free cells in r²SCAN+rVV10 had errors of −4 to +94% (7 values) in AlN and its alloys."], "members": [{"member": "-3%", "r²SCAN+rVV10": 7.6, "r²SCAN": 9.4, "PBEsol": 8.7, "LDA": 8.2}, {"member": "-2%", "r²SCAN+rVV10": 7.9, "r²SCAN": 7.1, "PBEsol": 13.1, "LDA": 10.6}, {"member": "-1%", "r²SCAN+rVV10": 10.5, "r²SCAN": 9.6, "PBEsol": 12.5, "LDA": 13.4}, {"member": "0%", "r²SCAN+rVV10": 13.0, "r²SCAN": 12.0, "PBEsol": 15.3, "LDA": 16.2}, {"member": "1%", "r²SCAN+rVV10": 15.4, "r²SCAN": 14.3, "PBEsol": 18.1, "LDA": 19.0}, {"member": "2%", "r²SCAN+rVV10": 17.7, "r²SCAN": 16.6, "PBEsol": 21.0, "LDA": 22.0}, {"member": "3%", "r²SCAN+rVV10": 20.2, "r²SCAN": 18.9, "PBEsol": 24.3, "LDA": 25.5}], "agreement": {"margin": 0.15, "all methods": {"on_each_member's_sign": {"agree": 7, "disagree": 0}, "on_each_pair's_order": {"agree": 19, "disagree": 2}}, "r²SCAN against r²SCAN+rVV10": {"on_each_member's_sign": {"agree": 7, "disagree": 0}, "on_each_pair's_order": {"agree": 20, "disagree": 1}, "mean_difference": -0.629, "mean_absolute_difference_as_percent_of_the_mean_size": 8.7, "mean_absolute_difference_in_changes_between_members_as_percent_of_their_mean_size": 16.2}, "PBEsol against r²SCAN+rVV10": {"on_each_member's_sign": {"agree": 7, "disagree": 0}, "on_each_pair's_order": {"agree": 20, "disagree": 1}, "mean_difference": 2.96, "mean_absolute_difference_as_percent_of_the_mean_size": 22.4, "mean_absolute_difference_in_changes_between_members_as_percent_of_their_mean_size": 28.1}, "LDA against r²SCAN+rVV10": {"on_each_member's_sign": {"agree": 7, "disagree": 0}, "on_each_pair's_order": {"agree": 21, "disagree": 0}, "mean_difference": 3.23, "mean_absolute_difference_as_percent_of_the_mean_size": 24.5, "mean_absolute_difference_in_changes_between_members_as_percent_of_their_mean_size": 28.9}}}, {"quantity": "the wurtzite phase's C33, in GPa", "methods_and_checks": ["DFT, for one domain at 0 K, from structures that the learned potential PET-MAD proposed. Each functional has its own relaxations. Against measurements, the stiffness of stress-free cells in r²SCAN+rVV10 had errors of −16 to +14% (19 values) in AlN and its alloys."], "members": [{"member": "-3%", "r²SCAN+rVV10": 230.0, "r²SCAN": 217.0, "PBEsol": 215.0, "LDA": 231.0}, {"member": "-2%", "r²SCAN+rVV10": 221.0, "r²SCAN": 223.0, "PBEsol": 194.0, "LDA": 207.0}, {"member": "-1%", "r²SCAN+rVV10": 209.0, "r²SCAN": 211.0, "PBEsol": 190.0, "LDA": 196.0}, {"member": "0%", "r²SCAN+rVV10": 198.0, "r²SCAN": 200.0, "PBEsol": 179.0, "LDA": 186.0}, {"member": "1%", "r²SCAN+rVV10": 188.0, "r²SCAN": 189.0, "PBEsol": 169.0, "LDA": 175.0}, {"member": "2%", "r²SCAN+rVV10": 178.0, "r²SCAN": 180.0, "PBEsol": 159.0, "LDA": 165.0}, {"member": "3%", "r²SCAN+rVV10": 168.0, "r²SCAN": 170.0, "PBEsol": 148.0, "LDA": 153.0}], "agreement": {"margin": 1.5, "all methods": {"on_each_member's_sign": {"agree": 7, "disagree": 0}, "on_each_pair's_order": {"agree": 20, "disagree": 1}}, "r²SCAN against r²SCAN+rVV10": {"on_each_member's_sign": {"agree": 7, "disagree": 0}, "on_each_pair's_order": {"agree": 20, "disagree": 1}, "mean_difference": -0.286, "mean_absolute_difference_as_percent_of_the_mean_size": 1.7, "mean_absolute_difference_in_changes_between_members_as_percent_of_their_mean_size": 16.0}, "PBEsol against r²SCAN+rVV10": {"on_each_member's_sign": {"agree": 7, "disagree": 0}, "on_each_pair's_order": {"agree": 21, "disagree": 0}, "mean_difference": -19.7, "mean_absolute_difference_as_percent_of_the_mean_size": 9.9, "mean_absolute_difference_in_changes_between_members_as_percent_of_their_mean_size": 13.0}, "LDA against r²SCAN+rVV10": {"on_each_member's_sign": {"agree": 7, "disagree": 0}, "on_each_pair's_order": {"agree": 21, "disagree": 0}, "mean_difference": -11.3, "mean_absolute_difference_as_percent_of_the_mean_size": 5.8, "mean_absolute_difference_in_changes_between_members_as_percent_of_their_mean_size": 17.7}}}]}